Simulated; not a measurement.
{"formula": "LaIrSn3", "space_group": "I4mm", "property": "optical response and colour of a metal", "method": {"name": "r²SCAN", "program": "dft", "known_error": "In our tests on 21 metals, its reflectance near 633 nm missed the measured one by 4 percentage points in the median, but by 19 to 28 in copper, TiN and AuAl₂, and in an earlier test by 38 in VN."}, "notes": ["The spectrum is that of independent particles, without local fields or spin–orbit coupling. The free electrons' damping isn't calculated, but taken as 0.1 eV. The transitions between bands are smeared by 0.1 eV, and their lifetimes, which would smooth peaks and dips, are left out.", "A reflectance is a flat surface's at normal incidence, and the colour is that of its mirror reflection in daylight. They and ε are means over polarisations. The film is free-standing and has that mean ε, and the sunlight is AM1.5G. The sphere is far smaller than the wavelength, and a value for a range is a mean over photon energy.", "r²SCAN misplaces the f levels of La, so the transitions from or to them are unreliable.", "The lowest plasmon is taken as the first energy at which ε₁ rises through zero with an ε₂ under 2, or under 5 if that zero is sharp. The strongest peak of energy loss can lie far higher. Over 8 eV ε₁ often grazes zero, so the plasmon can be many eV wide, and another zero could have counted. Its energy hasn't been tested against measurement."], "structure": {"cell": {"a": 4.794, "c": 10.992}, "sites": [["La", "2a", 0, 0, 0], ["Ir", "2a", 0, 0, 0.3304], ["Sn", "2a", 0, 0, 0.5618], ["Sn", "4b", 0, 0.5, 0.2361]], "relaxed_in": "r²SCAN", "starting_structure": "a calculated one from the Alexandria database"}, "values": {"unscreened_plasma_energy_of_free_electrons_eV": 3.27, "least_unscreened_plasma_energy_over_polarisations_eV": 3.13, "polarisation_of_plasmon_and_onset": "along c", "lowest_plasmon_eV": 13.67, "interband_onset_eV": null, "reflectance_percent": {"450 nm": 53, "550 nm": 53, "633 nm": 54, "650 nm": 55}, "permittivity_at_633_nm": {"ε1": 1.4, "ε2": 21}, "interband_ε2": {"0.5 eV": 27, "0.75 eV": 36, "1 eV": 22, "1.25 eV": 30, "1.5 eV": 37, "2 eV": 21, "3 eV": 16, "5 eV": 8.5}, "colour_CIELAB": {"L*": 78, "a*": 1, "b*": 0, "C*": 1}, "sunlight_absorbed_by_an_opaque_piece_percent": 44, "daylight_through_a_10_nm_film_percent": 22, "width_of_hyperbolic_range_eV": 0.0, "absorption_of_a_small_sphere_in_water_um2_per_um3": {"400 to 700 nm": 13, "700 to 1350 nm": 4.0}, "mean_interband_ε2_from_800_to_2500_nm": 31}, "ground_state": {"method": "r²SCAN", "program": "dft", "energy_above_hull_meV_per_atom": 29, "magnetic_order": "none"}, "notes_on_the_results": {"notes": ["The free electrons' plasma energy is 3.27 eV (3.1 across c and 3.5 along c). The plasmon is given for light polarised along c, where the crystal conducts best. That polarisation's ε₁ first rises through zero at 0.56 eV, but with an ε₂ of 34 that is too damped to count as a plasmon. The lowest zero that is sharp, or has little loss, is the plasmon at 13.67 eV.", "Up to 8 eV, the mean ε₂ of the transitions between bands has local peaks of 37 at 0.7 eV and 41 at 1.4 eV. For light polarised along c, the ε₂ of the transitions between bands is already over 1 at 0.3 eV, the lowest energy that is looked at, so no onset is given. A clear window, in which it stays under 1 just above the plasmon, is looked for only where the plasmon lies under 5 eV.", "At 633 nm, by axis, ε is −1.1 + 22i across c and 6.6 + 19i along c. Depending on the polarisation, it reflects 56% across c and 49% along c, a contrast of 7 points.", "The absorption of a small sphere of it in water has no strong, clear peak between 0.5 and 5 eV, but rises to 63 μm² per μm³ by 5 eV. The sphere's plasmon needs ε₁ near −3.5 and a small ε₂.", "From 1.51 eV to 2.25 eV, ε₁ is negative for one polarisation and positive for another, and that is the widest of several such stretches. But to count as hyperbolic it has to be larger in size than ε₂ in both, and no such range is 0.05 eV wide. Within that stretch it comes nearest at 1.68 eV, where ε is −2.9 + 30i across c and 4.8 + 23i along c."]}, "run_times": {"this_property": ["r²SCAN single point with independent-particle optics (5 atoms, 512 k-points, 89 bands, k·p interpolation between the k-points): 89 s on 4 vCPUs (Intel Xeon)."]}}